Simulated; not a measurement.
{"guest": "Zn", "face": "θ-CuAl₂(001)", "about": "Zn in place of Al, from the face inwards. That bears on whether it gathers at the face of a growing film of CuAl2, or is buried in it. The face was cut from the crystal with a = 6.04, c = 4.87 Å, with Al outermost.", "method": "Plane-wave PAW DFT in VASP 6.6.1, with its usual datasets at 450 eV. rev-vdW-DF2 made the structures, from the proposals of the learned potential PET-MAD. RPBE, BEEF-vdW and r²SCAN+rVV10 are single points on those, with all lengths scaled to each one's own lattice. The face is an ideal one, in a small cell with no other defect, and energies are electronic unless they say otherwise. The slab is Al48Cu20, 11.9 Å thick with its lowest 24 atoms held, in a cell of 0.73 nm² by 25.7 Å. Its k-mesh is 3×3 for structures and 4×4 shifted for energies, which are extrapolated from a Gaussian smearing of 0.2 eV, and have a dipole correction. The slab's runs have no spin, and each state was tested for a magnet from one start in rev-vdW-DF2. Against rev-vdW-DF2's, lengths are +1.1% in RPBE, +0.4% in BEEF-vdW, -1.1% in r²SCAN+rVV10. The guest is counted from solid Zn, and the atom that it replaces from solid Al, which needn't be in equilibrium with this compound.", "search": "One Al atom was replaced in each of 3 of its planes. At each site, PET-MAD relaxed 32 starts up to 1.5 Å off the site, and DFT the lowest one or two that stayed within 2.4 Å of it and left the other atoms on theirs. Any structure in which whole planes of the film had slid was set aside, even if lower, since these values are for the unfaulted film. The guest may be lower between the atoms, on top of the face, or where a neighbour has filled the site, none of which is sought here, and nor is any barrier.", "known_errors": ["Our check against measurements, mostly quoted ones, had only lone atoms in pure metals, with no halogen and only two on a lattice site. It added the interstitials' zero-point energies. For the deepest H's energy against the enthalpy of solution in the bulk, in 14 cases (H), rev-vdW-DF2 was off by a mean 0.11 eV (24% of their mean size), and by 21% in the changes between them, which met our mark. The first figure is 42% in RPBE, 52% in BEEF-vdW and 23% in r²SCAN+rVV10. For the face's state against the deepest, beside the enthalpy of segregation, in 15 cases (C, S, Si and H), rev-vdW-DF2 was off by a mean 0.29 eV (23% of their mean size), and by 56% in the changes between them, which missed our mark. The first figure is 25% in RPBE, 25% in BEEF-vdW and 30% in r²SCAN+rVV10. Those on a lattice site were off by 0.70 eV (50%) and 0.75 eV (79%), against measurements that we had marked beforehand as weak.", "In random samples, the differences between a case's states and tops moved by a mean 0.01 eV (1% of their mean size) and at most 0.10 eV, in 174 cases, with two more k-points each way in rev-vdW-DF2. Lone atoms' formation energies then moved by a mean 0.01 eV (1% of their mean size) and at most 0.14 eV, in 171 cases. The Bader charges' grid wasn't tested.", "Our DFT code, a second code with its own datasets, differed on the energies between states and tops by a mean 0.02 eV (1% of their mean size) and at most 0.14 eV, in 122 cases, and in r²SCAN+rVV10 by a mean 0.02 eV (1% of their mean size) and at most 0.15 eV, in 122 cases. It didn't repeat the formation energies.", "On lattice sites, a larger slab moved those differences in rev-vdW-DF2 by a mean 0.11 eV (13% of their mean size) and at most 0.53 eV, in 18 cases, and the formation energies by a mean 0.09 eV (5% of their mean size) and at most 0.59 eV, in 20 cases.", "Between the atoms, a larger slab moved those differences in rev-vdW-DF2 by a mean 0.08 eV (4% of their mean size) and at most 0.37 eV, in 9 cases, and the formation energies by a mean 0.05 eV (4% of their mean size) and at most 0.20 eV, in 9 cases.", "With three times the starts, on the same potential, 1 of 119 states and 1 of 15 tops were new or over 0.05 eV lower."], "sites": [{"site_under_the_outermost_atoms_Å": 0.0, "the_guest_lies": "in the site", "formation_energy_eV": {"rev-vdW-DF2": 0.05, "RPBE": -0.02, "BEEF-vdW": -0.06, "r²SCAN+rVV10": 0.11, "range": "0.17 eV, of values near zero", "signs": "differ"}, "energy_over_that_at_4.7_Å_eV": {"rev-vdW-DF2": -0.21, "RPBE": -0.26, "BEEF-vdW": -0.3, "r²SCAN+rVV10": -0.18, "range": "0.12 eV, 51% of their mean size", "signs": "agree"}, "in_rev-vdW-DF2": {"move_off_the_site_Å": 0.09, "height_over_the_clean_face's_outermost_atoms_Å": 0.07, "nearest_neighbours_Å": {"Cu": [2.53, 2.53], "Al": [2.56, 2.79, 3.05, 3.05]}, "bader_charge_e": -0.18, "largest_move_of_a_film_atom_Å": 0.13, "it_and_its_neighbours_Å": "Zn 0.00 0.00 0.07; Cu -0.77 2.16 -0.98; Cu -0.77 -2.16 -0.98; Al 2.56 0.00 -0.01; Al -1.54 0.00 -2.26; Al 1.36 1.35 -2.31; Al 1.36 -1.34 -2.31"}}, {"site_under_the_outermost_atoms_Å": 2.3, "the_guest_lies": "in the site", "formation_energy_eV": {"rev-vdW-DF2": 0.24, "RPBE": 0.24, "BEEF-vdW": 0.24, "r²SCAN+rVV10": 0.28, "range": "0.04 eV, 16% of their mean size", "signs": "agree"}, "energy_over_that_at_4.7_Å_eV": {"rev-vdW-DF2": -0.01, "RPBE": 0.0, "BEEF-vdW": 0.0, "r²SCAN+rVV10": -0.01, "range": "0.01 eV, of values near zero", "signs": "too near zero to tell"}, "in_rev-vdW-DF2": {"move_off_the_site_Å": 0.07, "height_over_the_clean_face's_outermost_atoms_Å": -2.35, "nearest_neighbours_Å": {"Cu": [2.57, 2.58, 2.69, 2.7], "Al": [2.64, 2.77, 2.81, 2.94, 2.95, 3.0, 3.01]}, "bader_charge_e": -0.21, "largest_move_of_a_film_atom_Å": 0.12, "it_and_its_neighbours_Å": "Zn 0.00 0.00 -2.35; Cu -0.84 -2.16 -3.47; Cu -0.84 2.16 -3.47; Al 2.64 0.00 -2.28; Cu -0.85 2.17 -1.00; Cu -0.85 -2.17 -1.00; Al -1.56 0.00 -0.06; Al -1.59 0.00 -4.67; Al 1.26 1.29 -0.03; Al 1.26 -1.32 -0.03; Al 1.30 -1.36 -4.69; Al 1.30 1.36 -4.69"}}, {"site_under_the_outermost_atoms_Å": 4.7, "the_guest_lies": "in the site", "formation_energy_eV": {"rev-vdW-DF2": 0.25, "RPBE": 0.24, "BEEF-vdW": 0.24, "r²SCAN+rVV10": 0.29, "range": "0.05 eV, 20% of their mean size", "signs": "agree"}, "in_rev-vdW-DF2": {"move_off_the_site_Å": 0.01, "height_over_the_clean_face's_outermost_atoms_Å": -4.69, "nearest_neighbours_Å": {"Cu": [2.59, 2.59, 2.6, 2.6], "Al": [2.7, 2.83, 2.83, 3.03, 3.05, 3.05, 3.06]}, "bader_charge_e": -0.13, "largest_move_of_a_film_atom_Å": 0.05, "it_and_its_neighbours_Å": "Zn 0.00 0.00 -4.69; Cu 0.79 2.15 -5.89; Cu 0.79 -2.16 -5.90; Cu 0.80 -2.16 -3.48; Cu 0.80 2.16 -3.47; Al -2.70 0.00 -4.70; Al 1.57 0.00 -2.34; Al 1.54 0.00 -7.07; Al -1.34 -1.34 -2.32; Al -1.34 1.35 -2.31; Al -1.34 1.35 -7.08; Al -1.34 -1.36 -7.09"}}], "doubts": ["Some of these results are doubtful; see the notes after them."], "notes_on_the_results": {"doubts": ["The state at 2.3 Å may be a magnet, as its test with spin gave no usable energy."]}, "run_times": ["rev-vdW-DF2 single points on a crystal at several volumes in VASP, 3 runs (1 to 6 atoms): 364 to 532 s each on 16 vCPUs (AMD EPYC).", "RPBE single points on a crystal at several volumes in VASP, 3 runs (1 to 6 atoms): 19 to 125 s each on 16 vCPUs (AMD EPYC).", "BEEF-vdW single points on a crystal at several volumes in VASP, 3 runs (1 to 6 atoms): 263 to 625 s each on 16 vCPUs (AMD EPYC, Intel Xeon).", "r²SCAN+rVV10 single points on a crystal at several volumes in VASP, 3 runs (1 to 6 atoms): 100 to 693 s each on 16 vCPUs (AMD EPYC).", "a search with the learned potential PET-MAD, 4 runs (68 atoms): 42 to 79 s each on 16 vCPUs (AMD EPYC, Intel Xeon).", "rev-vdW-DF2 relaxation of a slab in VASP, with the learned potential PET-MAD choosing the steps, 5 runs (68 atoms): 649 to 927 s each on 16 vCPUs (AMD EPYC, Intel Xeon).", "rev-vdW-DF2 single point on a slab in VASP, with Bader's charges by critic2, 4 runs (68 atoms): 375 to 477 s each on 16 vCPUs (AMD EPYC).", "RPBE, BEEF-vdW and r²SCAN+rVV10 single points on a slab in VASP, 4 runs (68 atoms): 2,109 to 2,859 s each on 16 vCPUs (AMD EPYC, Intel Xeon).", "rev-vdW-DF2 test for spin in VASP, 4 runs (68 atoms): 1,602 to 4,887 s each on 16 vCPUs (AMD EPYC, Intel Xeon)."]}